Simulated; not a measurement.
{"formula": "Nb2SeSBr2", "space_group": "Imm2", "property": "spin–orbit splittings at the band edges", "method": {"name": "r²SCAN with spin–orbit coupling", "program": "dft", "known_error": "In our tests on 11 semiconductors with no atom heavier than tellurium, r²SCAN's split-off energies were typically 5% under the measured ones (in Carrier and Wei, arXiv:cond-mat/0403409), while its gaps are usually too narrow, and its spin splittings have had only one test against measurement (Sakano et al., arXiv:1205.3005)."}, "notes": ["The bands, and so the gap, were made self-consistent with spin–orbit coupling, with no atom moved.", "Coordinates of k are in the reciprocal axes of the conventional cell."], "caution": "Some of these results are doubtful; see the notes after them.", "structure": {"cell": {"a": 7.215, "b": 7.599, "c": 10.288}, "sites": [["Nb", "4c", 0.1895, 0, 0], ["Nb", "4d", 0, 0.2182, 0.1929], ["Se", "4c", 0.2533, 0, 0.2435], ["S", "4d", 0, 0.2604, 0.9648], ["Br", "4c", 0.2522, 0, 0.7219], ["Br", "4d", 0, 0.2712, 0.4693]], "relaxed_in": "r²SCAN", "starting_structure": "a calculated one, made by putting other elements into a structure from the Materials Project or the Crystallography Open Database and relaxing it with the learned potential PET-OMat"}, "values": {"r²SCAN_gap_without_the_coupling_eV": 0.31, "r²SCAN_gap_with_the_coupling_eV": 0.31, "valence_top_at": "zone-boundary point k = (0, 0, 1)", "conduction_bottom_at": "near k = (0.04, 0, 0.98)", "valence_spin_splitting_meV": 0, "valence_spin_splitting_coefficient_α_eV_Å": "under 0.05", "conduction_spin_splitting_meV": 6, "conduction_spin_splitting_coefficient_α_eV_Å": 0.09}, "ground_state": {"method": "r²SCAN", "program": "dft", "energy_above_hull_meV_per_atom": 13, "magnetic_order": "none", "kind_of_order_is_decided_in_this_method": false}, "notes_on_the_results": {"notes": ["r²SCAN's gap with the coupling, 0.31 eV, is well under HSE06's with spin–orbit coupling, 0.88, which can make the spin splittings many times too large.", "Without the coupling, neither edge is a threefold level that lies clear of the other bands, so no split-off energy is given.", "Spins at the valence edge: the band's two branches lie within 1 meV of each other. Near the zone-boundary point k = (0, 0, 1) they have no splitting that is linear in k, or one with a coefficient under 0.05 eV Å. The fit gives about 0.030, which is too small to be resolved here.", "Spins at the conduction edge: the band's two branches lie 6.2 meV apart. The edge lies 0.038 Å⁻¹ from the zone-boundary point k = (0, 0, 1), where time reversal makes them meet, and 1.2 meV lower than the band there. Near that point they part by 2αk, with a linear coefficient α of 0.09 eV Å along [1 0 0], under 0.05 along [0 1 0], and next to nothing at right angles to both. The spins circle round the point at right angles to k, in Rashba's pattern. Their component along any one axis makes up at most 82% of their squared length, with each direction of k weighted by its splitting squared. Rashba's pattern makes up 88% of the spins' squared length, with the same weights.", "The remaining notes are on the crystal's structure and ground state.", "A rougher run with a net moment of 2 μB held in the primitive cell lay 15.0 meV per atom lower, so a state with moments probably lies lower.", "In r²SCAN, a gap as narrow as this crystal's is often half the real one, or less."]}, "run_times": {"this_property": ["r²SCAN+SOC single point with band energies (12 atoms, 72 k-points, with a search for the band edges over many further k-points): 57 s on 16 vCPUs (Intel Xeon)."]}}